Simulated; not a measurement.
{"formula": "Hf2RuZn", "space_group": "P4/mmm", "property": "Mössbauer parameters", "of": {"nucleus": "99Ru"}, "method": {"name": "r²SCAN", "program": "dft", "known_error": "In our tests its isomer shifts missed 11 measured ones by 0.06 mm/s on average, of a range of 1.9."}, "notes": ["The parameters are for atoms at rest. Velocities are for the γ ray of 89.4 keV. The coupling is eQVzz, for the excited level's tabulated quadrupole moment Q of +231 mb (Stone, IAEA, INDC(NDS)-0833, 2021).", "The isomer shift is against Ru metal, from the density at the nucleus by a straight line that is fitted to the measured shifts of 11 sites. Four of those are complex ions, which we calculated in salts of our own choice. We haven't compared this nucleus's calculated couplings with measured ones.", "Spin–orbit coupling is left out, which can move the gradients at and beside Hf. In our tests it moved some heavy elements' by next to nothing, and Bi's in Bi₂Se₃ by over half."], "values": {"sites": {"Ru": {"isomer_shift_mm_per_s": 0.08, "quadrupole_coupling_mm_per_s": 0.13, "Vzz_1e21_V_per_m2": 1.7, "asymmetry": 0, "Vzz_axis": "along c"}}}, "structure": {"cell": {"a": 4.642, "c": 3.22}, "sites": [["Hf", "2e", 0, 0.5, 0.5], ["Ru", "1a", 0, 0, 0], ["Zn", "1c", 0.5, 0.5, 0]], "relaxed_in": "r²SCAN", "starting_structure": "a calculated one from the Alexandria database"}, "ground_state": {"method": "r²SCAN", "program": "dft", "energy_above_hull_meV_per_atom": 64, "magnetic_order": "none"}, "notes_on_the_results": {"notes": ["By Löwdin's projections, Ru's d orbitals hold 7.37 electrons, and dxy + dx²−y² − (dxz + dyz)/2 − dz² is +0.02, with z along the axis of Vzz. These counts move charge from anions to cations, so they compare only between sites with like neighbours, and to about 0.03 electron. A positive imbalance makes Vzz more positive, but uneven p orbitals, which aren't counted, often outweigh it."]}, "run_times": {"this_property": ["r²SCAN single point with electric field gradients (4 atoms, 13,872 k-points): 27 s on 16 vCPUs (Intel Xeon).", "r²SCAN single point with electric field gradients (4 atoms, 5,508 k-points): 57 s on 4 vCPUs (Intel Xeon).", "r²SCAN single point (4 atoms, 2,940 k-points): 33 s on 4 vCPUs (Intel Xeon).", "Together these used 13 vCPU-minutes."]}}